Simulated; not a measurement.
{"material": "Zr₂Si on O-terminated diamond(110)", "family": "contacts to diamond", "design": {"semiconductor": "diamond", "face": "(110)", "contact": "Zr2Si", "termination": "O"}, "name": "Zr₂Si on O-terminated diamond(110)", "semiconductor": "diamond", "semiconductor_face": "(110)", "contact": "Zr2Si", "contact_structure": "relaxed from COD 2310931", "contact_space_group": "I4/mcm", "spin": "none, so any magnetic order is left out", "terminating_element": "O", "segregated_element": null, "method": "Periodic cells of alternating semiconductor and contact, each with two interfaces and its own orientation of the contact, which takes the strain. The learned potential PET-MAD chose each cell's endings and arrangement. Our DFT code then relaxed all but the semiconductor's middle in r²SCAN (PAW, 480 eV). A barrier joins r²SCAN's Fermi level to the bulk's HSE06 band edges through the electrostatic potential in that middle, with spin–orbit coupling in the valence edge. It and the interface energy are means of the cell's two interfaces. The interface energy is against the bulk semiconductor and the strained contact, whose strain energy is the learned potential's, at the chemical potentials given, which are in the middle of any range that is left free, and against the pure element for any added atoms. That with no reservoir has each cell at the potentials that favour it least, of those that the two crystals allow. A relaxation has settled once its forces are under 0.12 eV/Å and the next step promises under 0.03 eV, or once they are under 0.35 eV/Å and two steps have gained under 0.03 eV.", "check_against_measurements": {"summary": "This method failed its comparison with measurements on such contacts. Against published hole barriers of 38 contacts on bare or terminated diamond, it was 0.62 eV off (root mean square), and 0.31 eV too high on average. The difference between two contacts or terminations was 0.66 eV off, which ties with the 0.67 eV of predicting none. Compounds and interface energies are unchecked. That comparison came before terminated faces were made to keep their order, and a rerun of most of those cases was no better. The calculated gap is 5.30 eV, against a measured 5.47 (as quoted by Baumann and Nemanich, Journal of Applied Physics 83, 2072, 1998). So these values are this method's, and aren't known to be a real contact's.", "properties": {}}, "notes": ["with one cell, the barrier is that of the arrangement found, and another search could give a different one", "the interface energy includes the added atoms' binding, against their own gas or crystal, so it can be negative", "every interface is clean and at 0 K; the search lets the outer 3 to 4 Å of each crystal mix, which for a reactive metal can take up most or all of the contact, as that may be only 11 Å thick", "the search is short and can miss the lowest arrangement, and the barriers have no image lowering or band bending", "the k-mesh is shifted to leave out the zone's centre, so states at a band's very edge aren't sampled; a negative barrier means that the Fermi level lies in the band, and its size is rough", "VASP supplied the band edges' small steps from the k-mesh to the true extrema, and the spin–orbit shift", "each face has one terminating atom for each of its outer atoms, and the search favoured arrangements that keep that layer on it under the contact"], "caution": "Some of these results are doubtful; see the notes after them.", "electron_barrier_eV": 3.25, "hole_barrier_eV": 2.04, "hse06_band_gap_eV": 5.3, "interface_energy_J_per_m2": -3.05, "interface_energy_with_no_reservoir_J_per_m2": -3.05, "values_are": "means over the cells", "cells_without_a_result": 0, "barrier_standard_error_eV": 0.52, "barrier_standard_error_is": "from the 0.52 eV by which such a contact's cells usually scatter", "chemical_potentials_against_the_elements_eV": {"C": 0.0, "Zr": -0.63, "Si": -1.25}, "cells": [{"contact_face": "(310)", "contact_strains_percent": [1.9, -4.9], "area_angstrom2": 53.8, "formula": "C156O24Si12Zr24", "electron_barrier_eV": 3.25, "hole_barrier_eV": 2.04, "interface_energy_J_per_m2": -3.05, "rough_electron_barriers_at_the_semiconductors_upper_and_lower_faces_from_the_field_in_its_middle_eV": [3.6, 2.91], "k_mesh": [6, 4, 1], "largest_force_eV_per_angstrom": 0.248, "relaxation_settled": true, "thickest_mixed_layer_angstrom": 0.0, "contact_atoms": 36, "contact_atoms_over_3.6_angstrom_from_the_semiconductors": 26, "structure_from_the_learned_potential": {"lattice_angstrom": [[-5.035, 0.0, 0.0], [-2.518, -10.682, 0.0], [-0.41, 0.021, 31.923]], "species": ["Zr", "Zr", "Si", "Si", "Zr", "Zr", "Si", "O", "Zr", "Zr", "Zr", "Zr", "Si", "O", "O", "O", "O", "O", "O", "O", "O", "O", "O", "O", "C", "C", "C", "C", "C", "C", "C", "C", "C", "C", "C", "C", "C", "C", "C", "C", "C", "C", "C", "C", "C", "C", "C", "C", "C", "C", "C", "C", "C", "C", "C", "C", "C", "C", "C", "C", "C", "C", "C", "C", "C", "C", "C", "C", "C", "C", "C", "C", "C", "C", "C", "C", "C", "C", "C", "C", "C", "C", "C", "C", "C", "C", "C", "C", "C", "C", "C", "C", "C", "C", "C", "C", "C", "C", "C", "C", "C", "C", "C", "C", "C", "C", "C", "C", "C", "C", "C", "C", "C", "C", "C", "C", "C", "C", "C", "C", "C", "C", "C", "C", "C", "C", "C", "C", "C", "C", "C", "C", "C", "C", "C", "C", "C", "C", "C", "C", "C", "C", "C", "C", "C", "C", "C", "C", "C", "C", "C", "C", "C", "C", "C", "C", "C", "C", "C", "C", "C", "C", "C", "C", "C", "C", "C", "C", "C", "C", "C", "C", "C", "C", "C", "C", "C", "C", "C", "C", "O", "O", "O", "O", "O", "O", "O", "O", "O", "O", "O", "Zr", "Zr", "Zr", "Si", "Si", "Zr", "O", "Zr", "Zr", "Si", "Si", "Zr", "Zr", "Zr", "Zr", "Si", "Si", "Zr", "Zr", "Zr", "Zr", "Si", "Si", "Zr", "Zr"], "cartesian_positions_angstrom": [[-4.798, -9.984, -14.247], [-2.361, -2.851, -13.587], [-6.11, -5.386, -13.29], [-3.657, -5.367, -13.306], [-7.396, -7.898, -13.229], [-4.893, -0.802, -13.159], [-5.726, -9.604, -11.978], [-3.14, -8.283, -11.294], [-4.843, -7.062, -11.237], [-4.97, -3.237, -11.144], [-2.428, -1.356, -10.946], [-2.405, -5.205, -10.88], [-7.486, -9.642, -10.505], [-6.229, -6.347, -9.732], [-3.708, -6.212, -9.657], [-1.228, -2.312, -9.642], [-5.137, -0.306, -9.481], [-5.022, -4.298, -9.399], [-3.785, -2.28, -9.634], [-2.525, -0.223, -9.428], [-2.488, -4.307, -9.26], [-4.832, -8.096, -9.199], [-6.633, -8.973, -9.238], [-3.693, -8.866, -9.079], [-6.261, -6.497, -8.309], [-1.234, -2.712, -8.274], [-3.716, -6.404, -8.235], [-5.023, -3.592, -8.227], [-3.774, -2.713, -8.278], [-2.503, -3.558, -8.177], [-5.093, -10.517, -8.157], [-4.963, -7.235, -8.07], [-2.577, -10.598, -8.136], [-6.399, -9.696, -8.086], [-3.808, -9.724, -7.976], [-2.492, -7.124, -7.953], [-1.271, -1.753, -7.019], [-3.766, -5.343, -6.991], [-6.267, -5.352, -6.996], [-5.024, -4.476, -6.992], [-2.541, -0.869, -6.988], [-5.058, -0.893, -6.983], [-3.788, -1.762, -7.027], [-2.503, -4.473, -6.957], [-6.314, -8.882, -6.834], [-2.515, -8.012, -6.814], [-3.785, -8.886, -6.776], [-5.036, -8.029, -6.818], [-3.778, -2.681, -5.726], [-5.052, -10.698, -5.662], [-1.262, -2.676, -5.724], [-5.039, -3.568, -5.711], [-7.564, -10.699, -5.664], [-6.306, -9.804, -5.63], [-2.51, -3.57, -5.698], [-3.779, -6.22, -5.669], [-5.04, -7.105, -5.63], [-6.285, -6.215, -5.672], [-2.518, -7.097, -5.601], [-3.786, -9.81, -5.601], [-2.522, -0.905, -4.416], [-3.778, -1.796, -4.43], [-2.512, -4.44, -4.417], [-6.293, -8.906, -4.381], [-1.25, -5.322, -4.414], [-1.264, -1.792, -4.431], [-5.04, -0.911, -4.417], [-5.039, -8.007, -4.383], [-3.784, -8.902, -4.374], [-3.776, -5.321, -4.417], [-2.515, -8.014, -4.371], [-5.035, -4.436, -4.424], [0.0, 0.0, -3.147], [-1.259, -2.67, -3.147], [-2.518, -7.121, -3.147], [-3.777, -9.792, -3.147], [-2.518, 0.0, -3.147], [-3.777, -2.67, -3.147], [-5.036, -7.121, -3.147], [-6.294, -9.792, -3.147], [-5.036, -3.561, -3.147], [-6.294, -6.231, -3.147], [-2.518, -3.561, -3.147], [-3.777, -6.231, -3.147], [-6.294, -8.902, -1.888], [-5.036, -0.89, -1.888], [-1.259, -5.341, -1.888], [-2.518, -8.011, -1.888], [-3.777, -8.902, -1.888], [-2.518, -0.89, -1.888], [-3.777, -5.341, -1.888], [-5.036, -8.011, -1.888], [-3.777, -1.78, -1.888], [-5.036, -4.451, -1.888], [-1.259, -1.78, -1.888], [-2.518, -4.451, -1.888], [-5.036, -7.121, -0.629], [-6.294, -9.792, -0.629], [-5.036, -3.561, -0.629], [-6.294, -6.231, -0.629], [-2.518, -7.121, -0.629], [-3.777, -9.792, -0.629], [-2.518, -3.561, -0.629], [-3.777, -6.231, -0.629], [-2.518, 0.0, -0.629], [-3.777, -2.67, -0.629], [0.0, 0.0, -0.629], [-1.259, -2.67, -0.629], [-3.777, -5.341, 0.629], [-5.036, -8.011, 0.629], [-3.777, -1.78, 0.629], [-5.036, -4.451, 0.629], [-6.294, -5.341, 0.629], [-2.518, -8.011, 0.629], [-1.259, -1.78, 0.629], [-2.518, -4.451, 0.629], [-3.777, -8.902, 0.629], [-2.518, -0.89, 0.629], [-6.294, -8.902, 0.629], [-5.036, -0.89, 0.629], [-2.518, -3.561, 1.888], [-3.777, -6.231, 1.888], [-2.518, 0.0, 1.888], [-3.777, -2.67, 1.888], [-5.036, -3.561, 1.888], [-6.294, -6.231, 1.888], [0.0, 0.0, 1.888], [-1.259, -2.67, 1.888], [-2.518, -7.121, 1.888], [-3.777, -9.792, 1.888], [-5.036, -7.121, 1.888], [-6.294, -9.792, 1.888], [-1.259, -1.78, 3.147], [-2.518, -4.451, 3.147], [-3.777, -8.902, 3.147], [-2.518, -0.89, 3.147], [-3.777, -1.78, 3.147], [-5.036, -4.451, 3.147], [-6.294, -8.902, 3.147], [-5.036, -0.89, 3.147], [-1.259, -5.341, 3.147], [-2.518, -8.011, 3.147], [-3.777, -5.341, 3.147], [-5.036, -8.011, 3.147], [-2.52, -7.098, 4.394], [-3.768, -9.801, 4.361], [-5.036, -7.106, 4.384], [-6.286, -9.802, 4.372], [-2.517, -3.575, 4.412], [-6.293, -6.226, 4.43], [-5.026, -10.685, 4.407], [-3.79, -6.216, 4.424], [-1.251, -2.673, 4.429], [-3.776, -2.679, 4.425], [-7.54, -10.688, 4.376], [-5.043, -3.569, 4.443], [-5.037, -8.019, 5.577], [-2.53, -8.01, 5.598], [-6.284, -8.879, 5.571], [-3.763, -8.867, 5.576], [-2.532, -4.471, 5.679], [-1.233, -1.756, 5.698], [-2.489, -0.901, 5.708], [-3.812, -5.339, 5.752], [-5.002, -0.895, 5.668], [-6.317, -5.361, 5.764], [-3.763, -1.76, 5.689], [-5.058, -4.476, 5.765], [-3.668, -9.857, 6.643], [-2.517, -3.521, 6.842], [-6.225, -9.748, 6.793], [-5.075, -7.239, 6.851], [-2.624, -7.222, 6.888], [-1.251, -2.656, 6.933], [-4.942, -10.556, 6.912], [-3.784, -2.643, 6.928], [-5.034, -3.515, 7.002], [-3.849, -6.328, 6.993], [-7.509, -10.517, 6.741], [-6.351, -6.427, 7.051], [-2.498, -4.273, 7.958], [-2.911, -8.031, 7.955], [-4.982, -8.201, 7.919], [-6.154, -8.95, 7.939], [-1.336, -2.083, 8.201], [-2.364, -0.12, 8.271], [-3.76, -1.983, 8.171], [-5.024, -3.965, 8.347], [-3.903, -6.011, 8.392], [-6.352, -6.165, 8.446], [-0.072, 0.199, 9.229], [-2.651, -3.241, 9.543], [-2.725, -7.163, 9.71], [-5.125, -1.838, 9.867], [-1.718, 0.359, 9.691], [-6.48, -9.917, 10.327], [-5.176, -5.245, 9.901], [-3.869, -8.83, 10.462], [-5.284, -7.801, 11.749], [-2.7, -0.944, 11.884], [-1.396, -3.385, 11.962], [-3.986, -3.374, 11.975], [-2.726, -5.817, 12.277], [-2.809, -9.386, 12.53], [-0.212, -1.53, 13.773], [-5.251, -5.039, 13.908], [-6.532, -7.526, 14.214], [-4.006, -7.512, 14.2], [-5.255, -10.101, 14.445], [-2.731, -3.069, 14.54], [-2.752, -5.687, 16.01], [-2.738, -9.318, 15.955], [-1.471, -1.252, 16.274], [-4.003, -1.235, 16.288], [-5.274, -3.704, 16.66], [-5.26, -7.176, 16.726]]}, "structure_relaxed_in_r2scan": {"lattice_angstrom": [[-5.035, 0.0, 0.0], [-2.518, -10.682, 0.0], [-0.391, 0.221, 31.964]], "species": ["Zr", "Zr", "Si", "Si", "Zr", "Zr", "Si", "O", "Zr", "Zr", "Zr", "Zr", "Si", "O", "O", "O", "O", "O", "O", "O", "O", "O", "O", "O", "C", "C", "C", "C", "C", "C", "C", "C", "C", "C", "C", "C", "C", "C", "C", "C", "C", "C", "C", "C", "C", "C", "C", "C", "C", "C", "C", "C", "C", "C", "C", "C", "C", "C", "C", "C", "C", "C", "C", "C", "C", "C", "C", "C", "C", "C", "C", "C", "C", "C", "C", "C", "C", "C", "C", "C", "C", "C", "C", "C", "C", "C", "C", "C", "C", "C", "C", "C", "C", "C", "C", "C", "C", "C", "C", "C", "C", "C", "C", "C", "C", "C", "C", "C", "C", "C", "C", "C", "C", "C", "C", "C", "C", "C", "C", "C", "C", "C", "C", "C", "C", "C", "C", "C", "C", "C", "C", "C", "C", "C", "C", "C", "C", "C", "C", "C", "C", "C", "C", "C", "C", "C", "C", "C", "C", "C", "C", "C", "C", "C", "C", "C", "C", "C", "C", "C", "C", "C", "C", "C", "C", "C", "C", "C", "C", "C", "C", "C", "C", "C", "C", "C", "C", "C", "C", "C", "O", "O", "O", "O", "O", "O", "O", "O", "O", "O", "O", "Zr", "Zr", "Zr", "Si", "Si", "Zr", "O", "Zr", "Zr", "Si", "Si", "Zr", "Zr", "Zr", "Zr", "Si", "Si", "Zr", "Zr", "Zr", "Zr", "Si", "Si", "Zr", "Zr"], "cartesian_positions_angstrom": [[-4.745, -10.173, -14.282], [-2.327, -2.974, -13.655], [-6.07, -5.489, -13.332], [-3.617, -5.489, -13.342], [-7.361, -8.0, -13.245], [-4.858, -0.971, -13.239], [-5.645, -9.676, -12.049], [-3.148, -8.48, -11.33], [-4.776, -7.125, -11.213], [-4.92, -3.298, -11.156], [-2.426, -1.423, -10.909], [-2.362, -5.188, -10.913], [-7.308, -9.685, -10.515], [-6.213, -6.378, -9.755], [-3.673, -6.226, -9.674], [-1.201, -2.299, -9.582], [-5.136, -0.286, -9.49], [-5.031, -4.327, -9.364], [-3.782, -2.27, -9.597], [-2.536, -0.163, -9.457], [-2.491, -4.291, -9.268], [-4.82, -8.124, -9.208], [-6.634, -8.934, -9.198], [-3.654, -8.825, -9.043], [-6.246, -6.503, -8.343], [-1.238, -2.719, -8.254], [-3.697, -6.403, -8.256], [-5.023, -3.606, -8.215], [-3.775, -2.712, -8.265], [-2.505, -3.568, -8.168], [-5.075, -10.506, -8.172], [-4.956, -7.243, -8.093], [-2.566, -10.58, -8.136], [-6.382, -9.692, -8.076], [-3.795, -9.708, -7.976], [-2.472, -7.139, -7.962], [-1.265, -1.757, -7.022], [-3.754, -5.344, -6.998], [-6.269, -5.353, -6.998], [-5.017, -4.484, -6.977], [-2.535, -0.869, -6.993], [-5.051, -0.893, -6.984], [-3.782, -1.759, -7.026], [-2.498, -4.474, -6.955], [-6.308, -8.876, -6.826], [-2.507, -8.01, -6.806], [-3.775, -8.881, -6.771], [-5.027, -8.025, -6.822], [-3.772, -2.669, -5.724], [-5.042, -10.693, -5.668], [-1.258, -2.669, -5.723], [-5.028, -3.56, -5.711], [-7.556, -10.69, -5.667], [-6.296, -9.8, -5.629], [-2.509, -3.565, -5.695], [-3.77, -6.218, -5.675], [-5.031, -7.102, -5.635], [-6.285, -6.222, -5.678], [-2.512, -7.097, -5.606], [-3.779, -9.804, -5.603], [-2.52, -0.903, -4.419], [-3.776, -1.791, -4.427], [-2.512, -4.439, -4.417], [-6.294, -8.899, -4.382], [-1.251, -5.324, -4.418], [-1.258, -1.789, -4.428], [-5.034, -0.902, -4.422], [-5.034, -8.004, -4.387], [-3.778, -8.903, -4.372], [-3.774, -5.321, -4.417], [-2.518, -8.007, -4.378], [-5.033, -4.434, -4.425], [0.0, 0.0, -3.147], [-1.259, -2.67, -3.147], [-2.518, -7.121, -3.147], [-3.777, -9.792, -3.147], [-2.518, 0.0, -3.147], [-3.777, -2.67, -3.147], [-5.036, -7.121, -3.147], [-6.294, -9.792, -3.147], [-5.036, -3.561, -3.147], [-6.294, -6.231, -3.147], [-2.518, -3.561, -3.147], [-3.777, -6.231, -3.147], [-6.294, -8.902, -1.888], [-5.036, -0.89, -1.888], [-1.259, -5.341, -1.888], [-2.518, -8.011, -1.888], [-3.777, -8.902, -1.888], [-2.518, -0.89, -1.888], [-3.777, -5.341, -1.888], [-5.036, -8.011, -1.888], [-3.777, -1.78, -1.888], [-5.036, -4.451, -1.888], [-1.259, -1.78, -1.888], [-2.518, -4.451, -1.888], [-5.036, -7.121, -0.629], [-6.294, -9.792, -0.629], [-5.036, -3.561, -0.629], [-6.294, -6.231, -0.629], [-2.518, -7.121, -0.629], [-3.777, -9.792, -0.629], [-2.518, -3.561, -0.629], [-3.777, -6.231, -0.629], [-2.518, 0.0, -0.629], [-3.777, -2.67, -0.629], [0.0, 0.0, -0.629], [-1.259, -2.67, -0.629], [-3.777, -5.341, 0.629], [-5.036, -8.011, 0.629], [-3.777, -1.78, 0.629], [-5.036, -4.451, 0.629], [-6.294, -5.341, 0.629], [-2.518, -8.011, 0.629], [-1.259, -1.78, 0.629], [-2.518, -4.451, 0.629], [-3.777, -8.902, 0.629], [-2.518, -0.89, 0.629], [-6.294, -8.902, 0.629], [-5.036, -0.89, 0.629], [-2.518, -3.561, 1.888], [-3.777, -6.231, 1.888], [-2.518, 0.0, 1.888], [-3.777, -2.67, 1.888], [-5.036, -3.561, 1.888], [-6.294, -6.231, 1.888], [0.0, 0.0, 1.888], [-1.259, -2.67, 1.888], [-2.518, -7.121, 1.888], [-3.777, -9.792, 1.888], [-5.036, -7.121, 1.888], [-6.294, -9.792, 1.888], [-1.259, -1.78, 3.147], [-2.518, -4.451, 3.147], [-3.777, -8.902, 3.147], [-2.518, -0.89, 3.147], [-3.777, -1.78, 3.147], [-5.036, -4.451, 3.147], [-6.294, -8.902, 3.147], [-5.036, -0.89, 3.147], [-1.259, -5.341, 3.147], [-2.518, -8.011, 3.147], [-3.777, -5.341, 3.147], [-5.036, -8.011, 3.147], [-2.517, -7.096, 4.386], [-3.767, -9.806, 4.369], [-5.037, -7.106, 4.384], [-6.291, -9.804, 4.38], [-2.519, -3.577, 4.412], [-6.292, -6.224, 4.428], [-5.027, -10.688, 4.412], [-3.787, -6.222, 4.421], [-1.257, -2.673, 4.429], [-3.776, -2.676, 4.428], [-7.548, -10.692, 4.386], [-5.042, -3.569, 4.445], [-5.034, -8.013, 5.574], [-2.523, -8.004, 5.581], [-6.282, -8.876, 5.58], [-3.758, -8.853, 5.586], [-2.53, -4.469, 5.682], [-1.239, -1.766, 5.7], [-2.504, -0.906, 5.717], [-3.805, -5.345, 5.747], [-5.014, -0.901, 5.688], [-6.317, -5.367, 5.768], [-3.773, -1.772, 5.697], [-5.053, -4.486, 5.758], [-3.67, -9.846, 6.635], [-2.512, -3.532, 6.852], [-6.236, -9.742, 6.799], [-5.066, -7.242, 6.852], [-2.606, -7.226, 6.876], [-1.248, -2.672, 6.928], [-4.941, -10.566, 6.898], [-3.777, -2.66, 6.928], [-5.03, -3.541, 6.996], [-3.834, -6.34, 6.986], [-7.521, -10.537, 6.763], [-6.339, -6.433, 7.052], [-2.48, -4.28, 7.965], [-2.89, -8.057, 7.902], [-4.962, -8.209, 7.901], [-6.145, -8.965, 7.97], [-1.306, -2.086, 8.175], [-2.375, -0.119, 8.271], [-3.751, -2.015, 8.164], [-5.018, -4.004, 8.317], [-3.868, -6.046, 8.396], [-6.344, -6.207, 8.457], [-0.065, 0.182, 9.28], [-2.621, -3.185, 9.56], [-2.718, -7.228, 9.678], [-5.118, -1.895, 9.867], [-1.721, 0.319, 9.695], [-6.511, -10.106, 10.48], [-5.163, -5.258, 9.898], [-3.978, -8.794, 10.362], [-5.215, -7.812, 11.806], [-2.592, -0.939, 11.918], [-1.328, -3.386, 11.984], [-3.935, -3.376, 11.996], [-2.67, -5.821, 12.331], [-2.746, -9.268, 12.594], [-0.128, -1.498, 13.766], [-5.201, -4.998, 13.959], [-6.481, -7.471, 14.284], [-3.961, -7.465, 14.277], [-5.204, -10.048, 14.44], [-2.666, -3.034, 14.548], [-2.69, -5.62, 16.03], [-2.677, -9.266, 16.015], [-1.402, -1.186, 16.23], [-3.947, -1.174, 16.256], [-5.215, -3.638, 16.674], [-5.209, -7.108, 16.78]]}}], "notes_on_the_results": {"notes": ["in cell 1 some or most of the terminating atoms have left the carbon, so the face is no longer as it's named"]}, "run_times": ["structure search with the learned potential PET-MAD, 3 runs (216 to 234 atoms): 1,872 to 1,920 s each on 16 vCPUs (AMD EPYC).", "r²SCAN relaxation in our DFT code (216 atoms): 918 s on 16 vCPUs (AMD EPYC).", "r²SCAN single point in our DFT code (216 atoms): 1,356 s on 16 vCPUs (Intel Xeon)."]}